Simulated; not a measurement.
{"formula": "Hg3O(AsO4)", "space_group": "P2_1/c", "property": "relaxed structure and formation energy", "method": {"name": "r²SCAN", "program": "dft", "known_error": "On oxides and halides in our tests, it missed measured formation enthalpies by 0.07 eV per atom and volumes by 1% on average. Its competing phases and elements may have used any of our builds. Put on one zero, their energies agreed within 0.13 meV per atom in nine of ten, but about one magnetic run in fifty ended in another state."}, "notes": ["A learned potential took the relaxation's first steps, and DFT finished it. No distortion of lower symmetry was looked for, except any that an order of spins or orbitals brings, so the crystal may be unstable against one.", "The values with spin–orbit coupling rest on a further run, with no atom moved. All the others leave it out.", "The hull is built from a list of measured and predicted phases of these elements, in the same method. Most of those were relaxed by a learned potential and then loosely by DFT, which in a few left the potential's cell as it was.", "A label such as Hg1 counts that element's sites, in the structure's order.", "Our list of phases has no other structure of this formula, so none was compared.", "The gap in r²SCAN is typically 20 to 30% too narrow, by our tests."], "values": {"formation_energy_eV_per_atom": -0.796, "energy_above_hull_meV_per_atom": 0, "cohesive_energy_eV_per_atom": 2.85, "band_gap_eV": 1.92, "gap_is_direct": false, "least_direct_gap_eV": 1.95, "density_g_per_cm3": 8.76, "volume_Å3_per_atom": 15.94, "magnetic_order": "none", "formation_energy_with_spin_orbit_eV_per_atom": -0.791, "band_gap_with_spin_orbit_eV": 1.88, "least_direct_gap_with_spin_orbit_eV": 1.93, "dimensions_of_bonding": 3, "is_polar": false, "nearest_neighbours_Å": {"As–O": 1.68, "Hg–O": 2.05}, "neighbours": {"Hg1": "3 O (1 at 2.21, 1 at 2.54 and 1 at 2.64 Å) and 1 Hg at 2.56 Å [HgO₃, with angles of 77, 79 and 89°; 1 more O at 3.04 Å]", "Hg2": "6 O (2 at 2.11 to 2.12 and 4 at 2.60 to 2.67 Å, the nearest two 169° apart)", "Hg3": "4 O (2 at 2.05 to 2.07 and 2 at 2.55 to 2.66 Å, the nearest two 170° apart) [HgO₄, with angles of 75 to 170°; 1 more O at 2.91 Å]", "As": "4 O (2 at 1.68, 1 at 1.71 and 1 at 1.73 Å) [AsO₄ tetrahedron, angles 104 to 112°]", "O1": "1 As at 1.68 Å and 2 Hg at 2.54 and 2.67 Å", "O2": "4 Hg (3 at 2.05 to 2.21 and 1 at 2.61 Å)", "O3": "1 As at 1.68 Å and 3 Hg (1 at 2.55, 1 at 2.60 and 1 at 2.64 Å)", "O4 and O5": "1 As at 1.71 to 1.73 Å and 2 Hg (1 at 2.07 to 2.12 and 1 at 2.63 to 2.66 Å)"}, "lowest_mixture_of_other_formulas": [{"formula": "Hg3(AsO4)2", "space_group": "P2_1/c", "share_of_atoms": 0.481, "formation_energy_eV_per_atom": -0.946, "structure_is_from": "the Materials Project"}, {"formula": "Hg3AsO4", "space_group": "P2_1/c", "share_of_atoms": 0.296, "formation_energy_eV_per_atom": -0.821, "structure_is_from": "the Materials Project"}, {"formula": "HgO", "space_group": "Pnma", "share_of_atoms": 0.222, "formation_energy_eV_per_atom": -0.403, "structure_is_from": "the Materials Project"}], "energy_above_that_mixture_meV_per_atom": -8}, "structure": {"cell": {"a": 7.06, "b": 9.103, "c": 10.538, "beta": 122.09}, "sites": [["Hg", "4e", 0.0415, 0.131, 0.0524], ["Hg", "4e", 0.2292, 0.0089, 0.4867], ["Hg", "4e", 0.3422, 0.1383, 0.845], ["As", "4e", 0.2985, 0.7405, 0.2907], ["O", "4e", 0.0469, 0.6781, 0.2468], ["O", "4e", 0.1433, 0.1372, 0.6157], ["O", "4e", 0.3299, 0.7313, 0.1433], ["O", "4e", 0.3454, 0.5824, 0.8553], ["O", "4e", 0.4894, 0.1315, 0.0749]], "relaxed_in": "r²SCAN", "before_relaxation": {"source": "a calculated one from the Materials Project", "space_group": "P2_1/c", "cell": {"a": 7.024, "b": 9.126, "c": 10.603, "beta": 122.22}, "sites": [["Hg", "4e", 0.0416, 0.1308, 0.0537], ["Hg", "4e", 0.2276, 0.007, 0.4853], ["Hg", "4e", 0.34, 0.1373, 0.8458], ["As", "4e", 0.3012, 0.7396, 0.289], ["O", "4e", 0.0454, 0.678, 0.2439], ["O", "4e", 0.1395, 0.1366, 0.6154], ["O", "4e", 0.3337, 0.7301, 0.142], ["O", "4e", 0.3503, 0.5834, 0.8545], ["O", "4e", 0.4864, 0.1292, 0.0768]]}}, "notes_on_the_results": {"notes": ["Through its 3 O, Hg1 shares an edge with 1 Hg, and corners with 4 Hg (Hg–O–Hg 105 to 119°) and 2 As. Through its 6 O, Hg2 shares edges with 3 Hg, and corners with 5 Hg (Hg–O–Hg 107 to 121°) and 4 As. Through its 4 O, Hg3 shares an edge with 1 Hg, and corners with 5 Hg (Hg–O–Hg 105 to 121°) and 3 As. Through its 4 O, As shares corners with 9 Hg.", "The formation energy is relative to solid Hg, black As (not its usual form) and O₂ molecules.", "The relaxed crystal is itself among the listed phases, one from the Materials Project, and the Materials Project or the COD lists a sample in its space group.", "No moments survive from a start with parallel spins.", "The band gap is indirect, from a point near k = (0.01, 0.15, 0.3) to a point near k = (0, 0.39, 0). At their nearest, the two edges' k-points lie 0.27 Å⁻¹ apart. The least direct gap lies at a point near k = (0, 0.39, 0). Here k is in the reciprocal axes of the conventional cell."]}, "run_times": {"relaxation_and_ground_state": ["The learned potential PET-MAD, first guess at the structure, which DFT may not use (36 atoms): 12 s on 4 vCPUs (AMD EPYC).", "r²SCAN single point, 2 runs (36 atoms): 18 s (12 k-points) and 1.8 min (24 k-points, spin-polarised) on 4 vCPUs (Intel Xeon).", "r²SCAN relaxation (36 atoms, 24 k-points, 8 steps): 4 s on one H100 GPU.", "r²SCAN relaxation (36 atoms, 72 k-points, 2 steps): 24 s on 16 vCPUs (AMD EPYC).", "r²SCAN single point with band energies, 3 runs (36 atoms, 24 k-points): from 90 s (bands at 41 k-points) to 7.9 min (bands at 70 k-points) on 4 vCPUs, summing to 12 min.", "r²SCAN+SOC single point with band energies (36 atoms, 12 k-points, bands at 13 k-points): 7.2 min on 4 vCPUs (AMD EPYC 7R43).", "Together these used 93 vCPU-minutes and 4 s of an H100."]}}